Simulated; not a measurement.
{"formula": "VMo2S4", "space_group": "C2/m", "property": "magnetic ground state among collinear orders", "method": {"name": "r²SCAN", "program": "dft", "known_error": "On insulators without a U in our tests, it told rightly whether a magnet has a net moment or is an antiferromagnet in 124 of 135, missed measured ordered moments by 0.4 μB on average, and gave an order to 9 of 22 that really have none."}, "notes": ["The moments are spins alone, and a site's is that within a sphere whose radius is about 0.4 of its atom's shortest bond."], "caution": "Some of these results are doubtful; see the notes after them.", "values": {"magnetic_order": "antiferromagnetic", "kind_of_order_is_decided_in_this_method": true, "net_moment_μB_per_formula_unit": 0.0, "site_moments_μB": {"V": [2.12, -2.12], "Mo": [0.4, -0.4]}, "list_of_orders": [{"order": "the ground state's order (spins opposed in all of the V–V pairs at 3.26 Å, none at 5.99 Å and half at 6.67 Å)", "energy_meV_per_magnetic_atom": -168}, {"order": "spins opposed in all of the V–V pairs at 3.26 Å, all at 5.99 Å and half at 6.67 Å", "energy_meV_per_magnetic_atom": -149}, {"order": "spins opposed in half of the V–V pairs at 3.26 Å, none at 5.99 Å and 3/4 at 6.67 Å (0.2 μB on only half of the Mo)", "energy_meV_per_magnetic_atom": -49}, {"order": "spins opposed in none of the V–V pairs at 3.26 Å, all at 5.99 Å and all at 6.67 Å (no moment on Mo)", "energy_meV_per_magnetic_atom": -0.8}, {"order": "parallel spins (0.1 μB on Mo)", "energy_meV_per_magnetic_atom": 0}]}, "structure": {"cell": {"a": 13.026, "b": 3.256, "c": 5.961, "beta": 113.73}, "sites": [["V", "2a", 0, 0, 0], ["Mo", "4i", 0.2571, 0, 0.3154], ["S", "4i", 0.1087, 0, 0.4483], ["S", "4i", 0.3616, 0, 0.0229]], "relaxed_in": "r²SCAN", "starting_structure": "a measured one from the Crystallography Open Database"}, "ground_state": {"method": "r²SCAN", "program": "dft", "energy_above_hull_meV_per_atom": 21}, "notes_on_the_results": {"notes": ["By their coarse meshes of k-points, the list's energies can be several meV off.", "Spins are opposed in all of the V–V pairs at 3.26 Å. The spins form alternating (110) layers, 3.1 Å apart.", "This is the lowest state found from eight collinear starts. The list's distances and energies, per V, are from rougher runs with fewer k-points, on the structure relaxed from parallel spins. With the two compared states relaxed and with the full k-points, this state lies 177 meV per V below parallel spins. The list leaves out further states, from +1.2 up.", "In its magnetic order, a distortion strains the crystal by up to 0.2%, which is averaged out in the structure that is given.", "Calculated moments can open a gap as narrow as this crystal's in one that is really a metal, as r²SCAN's do in TaSe₂, though a real gap may also be wider."]}}